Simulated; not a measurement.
{"material": "amorphous Mg₀.₆Si₀.₄O₁.₀₂N₀.₂₅ on SiGe", "family": "amorphous insulators on silicon, germanium and other cubic channels", "design": {"channel": "SiGe", "host": "Mg", "guest": "Si", "share": 0.4, "nitrogen": 0.2}, "what": "one periodic stack of amorphous Mg₀.₆Si₀.₄O₁.₀₂N₀.₂₅ and SiGe(001), with two interfaces", "formula": "Mg39Ge44N20O77Si70", "method": "A stack is periodic, with two abrupt interfaces on SiGe(001), and has no native oxide, interlayer, hydrogen or fixed charge. The insulator has just enough extra anions to take the electrons of the faces' cut bonds. The channel is an unstrained, ordered cell of eight atoms, and not a random alloy. The insulator was melted and quenched between the faces by the learned potential PET-MAD, with every mass set to 25 u, under restraints that keep the channel whole, its back bonds free of anions, the anions apart and the film unpolarised. Then r²SCAN relaxed it for up to about eight steps at one k-point, with the channel's inner planes held, and lined up the two sides by the potentials at their atoms. The insulator's edges are medians over 6 cells of the glass alone, which PET-MAD quenched and r²SCAN relaxed. They are from PBE0 with 1/ε∞ of exact exchange, in one snapshot of PET-MAD's zero-point and 300 K vibrations. The channel's edges are HSE06's at r²SCAN's lattice, with the valence edge raised as spin–orbit coupling raises r²SCAN's. The code is our DFT code, but for the channel's lattice and spin–orbit shift and the glass's ε∞, which are VASP's.", "check_against_measurements": {"summary": "This method failed its check, against internal photoemission from one group on 12 channels and photoemission from seven groups on silicon. Between channels, a change in the insulator's conduction edge over the channel's valence edge was 0.68 eV off (root mean square), where 0.5 was allowed and predicting no change gives 0.70. A change of insulator was 0.69 eV off for electrons, against 0.64, and 0.87 for holes, against 0.92. Without silica, both were about twice as far off as predicting no change. Against internal photoemission, the conduction edges of insulators other than silica lay 0.5 eV too low on silicon, on average, and 0.5 eV too high on germanium. Barriers for holes were 0.7 eV too high on average, and Al₂O₃'s and HfO₂'s on silicon 0.9 to 2.3 eV too high. Nine of the alloy channels weren't compared, SiGe among them. The channel's gap, which the barrier for electrons subtracts, is unchecked, as are the density, the permittivity and the bonds.", "properties": {}}, "caveats": ["The potential feels no long-range field, and it sets where the ions near the interface end up, and so the interface's dipole. Melting eight pairs again in r²SCAN moved their mean barriers by up to 0.7 eV, and the standard errors leave that out.", "A stack has a gap if r²SCAN gives it over 0.3 eV at its one k-point. The others are averaged in, and the mean is unsound if they are the majority.", "By our own rule, a cell is partly crystallised if its cations' strongest Bragg peak is over half a perfect crystal's. Glassy ones have 0.15 to 0.4 of it, and some lie between.", "The hybrid's gaps of these glasses can miss those of real films by about 2 eV either way. Silica's is 9.9 eV against a measured 8.9 (Afanas'ev and Stesmans, 2000)."], "this_stack": {"electron_barrier_ev": 1.728, "hole_barrier_ev": 3.16, "r2scan_gap_at_one_k_point_ev": 0.96}, "mean_of_all_stacks": {"electron_barrier_ev": null, "hole_barrier_ev": null, "percent_with_a_gap": 30.0}, "partly_crystallised": false, "strongest_bragg_peak_of_the_cations": 0.242, "mean_atom_of_the_channel_faces": {"bonds_to_insulator_anions": 1.938, "bonds_to_insulator_cations": 0.062, "bonds_along_the_face": 0.0, "share_with_under_four_bonds": 0.062}, "largest_force_left_ev_angstrom": 0.03, "quench_ps": 14.4, "structure_from_learned_potential": {"lattice_angstrom": [[11.106, 0.0, 0.0], [0.0, 11.106, 0.0], [0.0, 0.0, 32.206]], "sites_fractional": [["Si", 0.0333, 0.0085, 0.425], ["Ge", 0.2262, 0.2323, 0.429], ["Si", 0.9913, 0.4684, 0.4375], ["Ge", 0.2892, 0.7758, 0.4304], ["Si", 0.4831, 0.9847, 0.4366], ["Ge", 0.7836, 0.2594, 0.4337], ["Si", 0.5412, 0.5186, 0.4338], ["Ge", 0.729, 0.7249, 0.4189], ["Si", 0.1179, 0.3744, 0.3874], ["Ge", 0.3842, 0.1254, 0.3903], ["Si", 0.1388, 0.8723, 0.3849], ["Ge", 0.3969, 0.6221, 0.3894], ["Si", 0.6322, 0.3721, 0.3912], ["Ge", 0.8878, 0.1204, 0.3874], ["Si", 0.6148, 0.8832, 0.3883], ["Ge", 0.8977, 0.6171, 0.3904], ["Si", 0.0027, 0.2506, 0.3437], ["Ge", 0.2565, 0.0054, 0.3442], ["Si", 0.0082, 0.7498, 0.3453], ["Ge", 0.2498, 0.5047, 0.3474], ["Si", 0.5073, 0.2514, 0.347], ["Ge", 0.7466, 0.0036, 0.3461], ["Si", 0.505, 0.7515, 0.3441], ["Ge", 0.7522, 0.5006, 0.3465], ["Si", 0.1223, 0.125, 0.3017], ["Ge", 0.3778, 0.375, 0.3017], ["Si", 0.1223, 0.625, 0.3017], ["Ge", 0.3778, 0.875, 0.3017], ["Si", 0.6223, 0.125, 0.3017], ["Ge", 0.8778, 0.375, 0.3017], ["Si", 0.6223, 0.625, 0.3017], ["Ge", 0.8778, 0.875, 0.3017], ["Si", 0.0027, 0.0, 0.2586], ["Ge", 0.2472, 0.25, 0.2586], ["Si", 0.0027, 0.5, 0.2586], ["Ge", 0.2472, 0.75, 0.2586], ["Si", 0.5027, 0.0, 0.2586], ["Ge", 0.7472, 0.25, 0.2586], ["Si", 0.5027, 0.5, 0.2586], ["Ge", 0.7472, 0.75, 0.2586], ["Si", 0.1223, 0.375, 0.2155], ["Ge", 0.3778, 0.125, 0.2155], ["Si", 0.1223, 0.875, 0.2155], ["Ge", 0.3778, 0.625, 0.2155], ["Si", 0.6223, 0.375, 0.2155], ["Ge", 0.8778, 0.125, 0.2155], ["Si", 0.6223, 0.875, 0.2155], ["Ge", 0.8778, 0.625, 0.2155], ["Si", 0.0027, 0.25, 0.1724], ["Ge", 0.2472, 0.0, 0.1724], ["Si", 0.0027, 0.75, 0.1724], ["Ge", 0.2472, 0.5, 0.1724], ["Si", 0.5027, 0.25, 0.1724], ["Ge", 0.7472, 0.0, 0.1724], ["Si", 0.5027, 0.75, 0.1724], ["Ge", 0.7472, 0.5, 0.1724], ["Si", 0.1223, 0.125, 0.1293], ["Ge", 0.3778, 0.375, 0.1293], ["Si", 0.1223, 0.625, 0.1293], ["Ge", 0.3778, 0.875, 0.1293], ["Si", 0.6223, 0.125, 0.1293], ["Ge", 0.8778, 0.375, 0.1293], ["Si", 0.6223, 0.625, 0.1293], ["Ge", 0.8778, 0.875, 0.1293], ["Si", 0.0067, 0.9996, 0.0825], ["Ge", 0.2473, 0.246, 0.0836], ["Si", 0.004, 0.5017, 0.0871], ["Ge", 0.2461, 0.7565, 0.0837], ["Si", 0.5065, 0.9934, 0.0852], ["Ge", 0.7462, 0.2513, 0.0878], ["Si", 0.4952, 0.5052, 0.0881], ["Ge", 0.7511, 0.7523, 0.0861], ["Si", 0.1156, 0.3766, 0.0422], ["Ge", 0.3838, 0.1152, 0.0415], ["Si", 0.1181, 0.8682, 0.0346], ["Ge", 0.3833, 0.6317, 0.0426], ["Si", 0.611, 0.3747, 0.0486], ["Ge", 0.8866, 0.1435, 0.0432], ["Si", 0.6268, 0.8688, 0.0403], ["Ge", 0.885, 0.6309, 0.0446], ["Si", 0.95, 0.3128, 0.9982], ["Ge", 0.2431, 0.0145, 0.9935], ["Si", 0.0181, 0.7117, 0.9912], ["Ge", 0.2328, 0.5192, 0.0028], ["Si", 0.5185, 0.2374, 0.0016], ["Ge", 0.7373, 0.0348, 0.0048], ["Si", 0.5502, 0.7014, 0.9984], ["Ge", 0.7409, 0.5019, 0.0106], ["O", 0.5924, 0.3047, 0.717], ["Si", 0.8657, 0.2276, 0.6368], ["O", 0.0587, 0.5243, 0.4779], ["O", 0.879, 0.8326, 0.6057], ["Mg", 0.9365, 0.9702, 0.8293], ["Mg", 0.675, 0.0982, 0.6099], ["O", 0.86, 0.9295, 0.8827], ["O", 0.9021, 0.3703, 0.7432], ["Mg", 0.5347, 0.1406, 0.7265], ["Si", 0.1329, 0.6261, 0.5046], ["O", 0.8593, 0.1017, 0.6096], ["O", 0.9487, 0.7584, 0.9504], ["O", 0.627, 0.4158, 0.9049], ["O", 0.4615, 0.2818, 0.9575], ["Si", 0.6237, 0.6427, 0.5653], ["O", 0.3836, 0.4031, 0.5508], ["N", 0.022, 0.7603, 0.6725], ["Si", 0.2654, 0.2782, 0.7263], ["N", 0.1895, 0.1397, 0.9643], ["O", 0.5966, 0.9332, 0.6288], ["O", 0.8198, 0.0014, 0.9591], ["O", 0.3353, 0.082, 0.5252], ["Si", 0.9907, 0.7381, 0.6203], ["Mg", 0.7112, 0.5733, 0.9159], ["Mg", 0.3094, 0.9957, 0.7422], ["O", 0.6402, 0.5582, 0.7508], ["Si", 0.4956, 0.5713, 0.6401], ["O", 0.5897, 0.9647, 0.9196], ["Mg", 0.3517, 0.1677, 0.9267], ["O", 0.626, 0.9899, 0.8419], ["O", 0.6654, 0.7867, 0.5585], ["Mg", 0.9893, 0.9934, 0.5953], ["O", 0.3248, 0.4951, 0.9588], ["Si", 0.5497, 0.9558, 0.7983], ["Si", 0.4567, 0.9677, 0.6471], ["O", 0.4243, 0.8342, 0.886], ["Si", 0.3172, 0.9427, 0.5098], ["O", 0.7388, 0.4664, 0.6714], ["O", 0.5012, 0.6205, 0.5405], ["O", 0.1363, 0.4809, 0.8952], ["N", 0.124, 0.2893, 0.7459], ["O", 0.9012, 0.3503, 0.6116], ["N", 0.4872, 0.6458, 0.6888], ["Mg", 0.7296, 0.8336, 0.8486], ["N", 0.6347, 0.6302, 0.4463], ["Mg", 0.9102, 0.2671, 0.7949], ["O", 0.8876, 0.3739, 0.4516], ["O", 0.558, 0.2478, 0.5222], ["O", 0.42, 0.0174, 0.7977], ["O", 0.6277, 0.0163, 0.7607], ["N", 0.109, 0.5973, 0.9748], ["Si", 0.8995, 0.787, 0.704], ["O", 0.8879, 0.58, 0.815], ["Mg", 0.563, 0.4303, 0.5301], ["O", 0.0147, 0.3008, 0.9503], ["O", 0.6426, 0.1633, 0.9852], ["Mg", 0.3203, 0.4015, 0.6564], ["O", 0.0578, 0.8411, 0.8396], ["O", 0.9505, 0.5996, 0.6105], ["Si", 0.891, 0.4636, 0.8453], ["Mg", 0.6809, 0.6177, 0.6931], ["O", 0.3932, 0.6039, 0.7892], ["Si", 0.2732, 0.6891, 0.773], ["O", 0.9775, 0.918, 0.4604], ["N", 0.1419, 0.6192, 0.7688], ["O", 0.2432, 0.2375, 0.6756], ["O", 0.4798, 0.4611, 0.4745], ["Mg", 0.1636, 0.8922, 0.6552], ["Mg", 0.3795, 0.2563, 0.5141], ["O", 0.2035, 0.397, 0.6066], ["O", 0.3545, 0.184, 0.7505], ["Mg", 0.7947, 0.8992, 0.5509], ["N", 0.3288, 0.7865, 0.7349], ["O", 0.9122, 0.0935, 0.7874], ["N", 0.8338, 0.3985, 0.9776], ["O", 0.2784, 0.7814, 0.8159], ["Mg", 0.8065, 0.5147, 0.764], ["Mg", 0.1298, 0.4376, 0.7859], ["N", 0.7125, 0.2344, 0.6489], ["N", 0.7338, 0.1495, 0.8959], ["N", 0.2192, 0.585, 0.5453], ["Mg", 0.5235, 0.687, 0.7561], ["O", 0.1601, 0.0333, 0.7017], ["Si", 0.1885, 0.8964, 0.8249], ["Mg", 0.2862, 0.735, 0.5874], ["Mg", 0.509, 0.4242, 0.7512], ["Si", 0.1291, 0.1379, 0.6652], ["Si", 0.1408, 0.3667, 0.8644], ["O", 0.6417, 0.7395, 0.8915], ["O", 0.3702, 0.862, 0.5485], ["Si", 0.295, 0.888, 0.9046], ["N", 0.9888, 0.2144, 0.6757], ["O", 0.5589, 0.0489, 0.474], ["N", 0.3574, 0.5702, 0.6175], ["Mg", 0.4736, 0.4599, 0.9319], ["O", 0.3412, 0.4027, 0.7201], ["N", 0.374, 0.8984, 0.461], ["O", 0.7836, 0.3779, 0.8239], ["Mg", 0.5314, 0.9173, 0.5664], ["Mg", 0.0384, 0.0466, 0.7456], ["Si", 0.6041, 0.0736, 0.8847], ["O", 0.5183, 0.4197, 0.6504], ["N", 0.3554, 0.8453, 0.6475], ["Mg", 0.278, 0.0791, 0.5839], ["Si", 0.6356, 0.134, 0.5069], ["O", 0.2415, 0.9688, 0.8658], ["O", 0.2009, 0.7812, 0.9128], ["O", 0.5527, 0.8078, 0.8017], ["Mg", 0.9684, 0.7197, 0.7933], ["O", 0.7639, 0.7719, 0.685], ["O", 0.4527, 0.0211, 0.6936], ["Si", 0.6459, 0.3523, 0.6723], ["N", 0.0137, 0.3721, 0.8355], ["Mg", 0.4343, 0.7113, 0.8423], ["O", 0.493, 0.7746, 0.9585], ["Mg", 0.0607, 0.6123, 0.7116], ["Si", 0.8436, 0.0492, 0.9126], ["Mg", 0.0424, 0.4473, 0.6231], ["Si", 0.3855, 0.7551, 0.6882], ["O", 0.9036, 0.6701, 0.7368], ["O", 0.2671, 0.3022, 0.4737], ["O", 0.4326, 0.0597, 0.6087], ["O", 0.9851, 0.0995, 0.91], ["Si", 0.0357, 0.8802, 0.5053], ["O", 0.2508, 0.3662, 0.8299], ["Si", 0.2891, 0.4847, 0.5783], ["Mg", 0.3985, 0.1957, 0.8135], ["O", 0.1656, 0.9785, 0.7849], ["Mg", 0.3725, 0.5721, 0.505], ["O", 0.8357, 0.8473, 0.8026], ["O", 0.9533, 0.9498, 0.5379], ["O", 0.7063, 0.5232, 0.5542], ["Mg", 0.9956, 0.4862, 0.9354], ["N", 0.6384, 0.5924, 0.9759], ["O", 0.4022, 0.5712, 0.8806], ["O", 0.5005, 0.3469, 0.8101], ["Mg", 0.3898, 0.4685, 0.8325], ["O", 0.1166, 0.7934, 0.6009], ["O", 0.1213, 0.1113, 0.4438], ["N", 0.1386, 0.0594, 0.6211], ["O", 0.7538, 0.1808, 0.4817], ["N", 0.6208, 0.6355, 0.6188], ["Mg", 0.794, 0.4974, 0.6094], ["O", 0.3348, 0.9737, 0.9428], ["O", 0.2451, 0.6754, 0.4734], ["O", 0.1717, 0.2421, 0.892], ["Mg", 0.7106, 0.2915, 0.9398], ["Mg", 0.2478, 0.6008, 0.9175], ["O", 0.0551, 0.4541, 0.685], ["O", 0.0337, 0.7342, 0.5106], ["Mg", 0.0194, 0.8212, 0.9014], ["Si", 0.0126, 0.3342, 0.7115], ["O", 0.1737, 0.9204, 0.5081], ["Mg", 0.7965, 0.9736, 0.7621], ["Si", 0.5462, 0.8256, 0.9159], ["O", 0.9187, 0.9192, 0.7246], ["O", 0.868, 0.5118, 0.8926], ["Mg", 0.6342, 0.3346, 0.851], ["Mg", 0.7101, 0.7974, 0.6287], ["O", 0.6641, 0.0401, 0.5469], ["Si", 0.0894, 0.1862, 0.9307], ["O", 0.4835, 0.1553, 0.8771]]}, "structure_after_r2scan": {"lattice_angstrom": [[11.106, 0.0, 0.0], [0.0, 11.106, 0.0], [0.0, 0.0, 32.206]], "sites_fractional": [["Si", 0.0288, 0.0102, 0.4241], ["Ge", 0.2203, 0.2331, 0.429], ["Si", 0.9835, 0.4668, 0.4355], ["Ge", 0.2806, 0.7747, 0.4301], ["Si", 0.4745, 0.9832, 0.436], ["Ge", 0.7762, 0.2595, 0.4331], ["Si", 0.5362, 0.5179, 0.4341], ["Ge", 0.7223, 0.7205, 0.4193], ["Si", 0.1142, 0.3725, 0.3871], ["Ge", 0.3799, 0.127, 0.3908], ["Si", 0.1337, 0.8719, 0.3849], ["Ge", 0.3909, 0.6223, 0.39], ["Si", 0.6272, 0.3717, 0.3911], ["Ge", 0.8815, 0.1208, 0.3874], ["Si", 0.6104, 0.8795, 0.389], ["Ge", 0.8936, 0.6204, 0.3908], ["Si", 0.9996, 0.2487, 0.3434], ["Ge", 0.2549, 0.0038, 0.3442], ["Si", 0.0059, 0.7485, 0.3448], ["Ge", 0.2469, 0.5028, 0.347], ["Si", 0.5049, 0.2501, 0.3464], ["Ge", 0.7433, 0.0003, 0.3459], ["Si", 0.5016, 0.7487, 0.344], ["Ge", 0.7504, 0.4994, 0.3466], ["Si", 0.1223, 0.125, 0.3017], ["Ge", 0.3778, 0.375, 0.3017], ["Si", 0.1223, 0.625, 0.3017], ["Ge", 0.3778, 0.875, 0.3017], ["Si", 0.6223, 0.125, 0.3017], ["Ge", 0.8778, 0.375, 0.3017], ["Si", 0.6223, 0.625, 0.3017], ["Ge", 0.8778, 0.875, 0.3017], ["Si", 0.0027, 0.0, 0.2586], ["Ge", 0.2472, 0.25, 0.2586], ["Si", 0.0027, 0.5, 0.2586], ["Ge", 0.2472, 0.75, 0.2586], ["Si", 0.5027, 0.0, 0.2586], ["Ge", 0.7472, 0.25, 0.2586], ["Si", 0.5027, 0.5, 0.2586], ["Ge", 0.7472, 0.75, 0.2586], ["Si", 0.1223, 0.375, 0.2155], ["Ge", 0.3778, 0.125, 0.2155], ["Si", 0.1223, 0.875, 0.2155], ["Ge", 0.3778, 0.625, 0.2155], ["Si", 0.6223, 0.375, 0.2155], ["Ge", 0.8778, 0.125, 0.2155], ["Si", 0.6223, 0.875, 0.2155], ["Ge", 0.8778, 0.625, 0.2155], ["Si", 0.0027, 0.25, 0.1724], ["Ge", 0.2472, 0.0, 0.1724], ["Si", 0.0027, 0.75, 0.1724], ["Ge", 0.2472, 0.5, 0.1724], ["Si", 0.5027, 0.25, 0.1724], ["Ge", 0.7472, 0.0, 0.1724], ["Si", 0.5027, 0.75, 0.1724], ["Ge", 0.7472, 0.5, 0.1724], ["Si", 0.1223, 0.125, 0.1293], ["Ge", 0.3778, 0.375, 0.1293], ["Si", 0.1223, 0.625, 0.1293], ["Ge", 0.3778, 0.875, 0.1293], ["Si", 0.6223, 0.125, 0.1293], ["Ge", 0.8778, 0.375, 0.1293], ["Si", 0.6223, 0.625, 0.1293], ["Ge", 0.8778, 0.875, 0.1293], ["Si", 0.0043, 0.0009, 0.0827], ["Ge", 0.2435, 0.2474, 0.0839], ["Si", 0.0018, 0.5027, 0.0871], ["Ge", 0.2451, 0.757, 0.0837], ["Si", 0.5024, 0.9944, 0.0852], ["Ge", 0.7451, 0.2516, 0.088], ["Si", 0.4931, 0.505, 0.0882], ["Ge", 0.7487, 0.7534, 0.0864], ["Si", 0.1099, 0.3747, 0.0417], ["Ge", 0.3761, 0.1148, 0.0413], ["Si", 0.1114, 0.866, 0.0343], ["Ge", 0.3778, 0.628, 0.0423], ["Si", 0.6072, 0.3726, 0.049], ["Ge", 0.8816, 0.1409, 0.0423], ["Si", 0.6203, 0.8659, 0.0404], ["Ge", 0.8791, 0.6294, 0.0444], ["Si", 0.9427, 0.3101, 0.998], ["Ge", 0.2336, 0.0133, 0.9935], ["Si", 0.0099, 0.709, 0.9912], ["Ge", 0.2251, 0.5166, 0.0026], ["Si", 0.5144, 0.2342, 0.0028], ["Ge", 0.7304, 0.0296, 0.0059], ["Si", 0.5417, 0.6996, 0.9984], ["Ge", 0.7342, 0.4997, 0.0108], ["O", 0.5741, 0.3007, 0.716], ["Si", 0.8472, 0.2252, 0.6359], ["O", 0.0506, 0.5207, 0.4764], ["O", 0.8612, 0.8301, 0.6048], ["Mg", 0.9202, 0.9684, 0.8291], ["Mg", 0.6558, 0.0969, 0.6088], ["O", 0.8458, 0.9245, 0.8831], ["O", 0.885, 0.3702, 0.7424], ["Mg", 0.5155, 0.1369, 0.7263], ["Si", 0.1211, 0.6245, 0.5029], ["O", 0.8409, 0.0989, 0.6092], ["O", 0.9372, 0.751, 0.9503], ["O", 0.6148, 0.4134, 0.9047], ["O", 0.4573, 0.2794, 0.9588], ["Si", 0.6043, 0.6407, 0.5648], ["O", 0.369, 0.403, 0.5502], ["N", 0.0024, 0.7586, 0.6715], ["Si", 0.246, 0.2752, 0.7252], ["N", 0.183, 0.1377, 0.9625], ["O", 0.5774, 0.931, 0.6275], ["O", 0.8087, 0.9944, 0.9595], ["O", 0.3212, 0.0817, 0.5246], ["Si", 0.9728, 0.7357, 0.6193], ["Mg", 0.6975, 0.572, 0.9156], ["Mg", 0.2905, 0.9922, 0.7416], ["O", 0.6212, 0.5553, 0.75], ["Si", 0.476, 0.5704, 0.6397], ["O", 0.5749, 0.96, 0.9202], ["Mg", 0.3495, 0.16, 0.9289], ["O", 0.6093, 0.9855, 0.8424], ["O", 0.6489, 0.7836, 0.5577], ["Mg", 0.9707, 0.9913, 0.5941], ["O", 0.3137, 0.4909, 0.9577], ["Si", 0.5313, 0.9545, 0.7989], ["Si", 0.4384, 0.966, 0.6464], ["O", 0.4095, 0.8297, 0.8858], ["Si", 0.3033, 0.9429, 0.5088], ["O", 0.7203, 0.4642, 0.6709], ["O", 0.4816, 0.6215, 0.5401], ["O", 0.1213, 0.478, 0.8943], ["N", 0.1054, 0.2879, 0.7449], ["O", 0.8831, 0.3474, 0.6105], ["N", 0.4682, 0.6461, 0.6882], ["Mg", 0.7151, 0.8298, 0.8486], ["N", 0.6355, 0.6224, 0.448], ["Mg", 0.893, 0.2655, 0.7939], ["O", 0.8797, 0.3738, 0.4507], ["O", 0.5461, 0.2446, 0.5229], ["O", 0.4017, 0.0165, 0.7984], ["O", 0.6095, 0.0161, 0.7615], ["N", 0.1004, 0.5945, 0.9753], ["Si", 0.8809, 0.7847, 0.7032], ["O", 0.8652, 0.5785, 0.8148], ["Mg", 0.5513, 0.4264, 0.5295], ["O", 0.0044, 0.2958, 0.9502], ["O", 0.6361, 0.1583, 0.9864], ["Mg", 0.3014, 0.3989, 0.6556], ["O", 0.0418, 0.8384, 0.8397], ["O", 0.9329, 0.5971, 0.6096], ["Si", 0.8721, 0.4612, 0.8447], ["Mg", 0.6618, 0.6158, 0.6922], ["O", 0.3738, 0.6016, 0.7881], ["Si", 0.2533, 0.6869, 0.7721], ["O", 0.967, 0.9214, 0.459], ["N", 0.1214, 0.6176, 0.7684], ["O", 0.2242, 0.2345, 0.6747], ["O", 0.473, 0.4583, 0.4743], ["Mg", 0.1448, 0.8903, 0.6543], ["Mg", 0.3672, 0.254, 0.5144], ["O", 0.1861, 0.3932, 0.6051], ["O", 0.3344, 0.18, 0.7494], ["Mg", 0.7795, 0.8945, 0.5498], ["N", 0.3061, 0.7843, 0.7336], ["O", 0.8957, 0.0918, 0.7869], ["N", 0.8272, 0.3963, 0.9779], ["O", 0.2609, 0.7789, 0.8151], ["Mg", 0.7894, 0.515, 0.7625], ["Mg", 0.1103, 0.4364, 0.7845], ["N", 0.6939, 0.2338, 0.6473], ["N", 0.7218, 0.1437, 0.8967], ["N", 0.2033, 0.5834, 0.5446], ["Mg", 0.5042, 0.6843, 0.755], ["O", 0.1407, 0.0309, 0.701], ["Si", 0.1719, 0.8937, 0.8248], ["Mg", 0.2682, 0.7332, 0.5859], ["Mg", 0.4916, 0.4203, 0.7503], ["Si", 0.1097, 0.135, 0.6643], ["Si", 0.1225, 0.3645, 0.863], ["O", 0.6267, 0.7358, 0.891], ["O", 0.3531, 0.8639, 0.5486], ["Si", 0.2805, 0.884, 0.9045], ["N", 0.9699, 0.2126, 0.6748], ["O", 0.549, 0.0483, 0.4736], ["N", 0.3371, 0.5674, 0.6177], ["Mg", 0.4622, 0.4556, 0.9317], ["O", 0.3235, 0.3989, 0.7193], ["N", 0.3636, 0.8988, 0.4608], ["O", 0.7655, 0.373, 0.8243], ["Mg", 0.5169, 0.913, 0.5649], ["Mg", 0.0204, 0.0413, 0.7453], ["Si", 0.5917, 0.0691, 0.8855], ["O", 0.4999, 0.4189, 0.6502], ["N", 0.3368, 0.8442, 0.6461], ["Mg", 0.2614, 0.0738, 0.5833], ["Si", 0.6252, 0.133, 0.5062], ["O", 0.2266, 0.9648, 0.8658], ["O", 0.1862, 0.7773, 0.9123], ["O", 0.5327, 0.8063, 0.8005], ["Mg", 0.95, 0.7165, 0.7929], ["O", 0.745, 0.7704, 0.6843], ["O", 0.437, 0.014, 0.6938], ["Si", 0.6272, 0.3502, 0.6715], ["N", 0.9958, 0.3728, 0.8341], ["Mg", 0.4163, 0.7087, 0.8412], ["O", 0.4803, 0.7676, 0.9581], ["Mg", 0.0436, 0.6107, 0.7105], ["Si", 0.8308, 0.0438, 0.9132], ["Mg", 0.0247, 0.4439, 0.6216], ["Si", 0.3655, 0.7548, 0.6872], ["O", 0.885, 0.668, 0.736], ["O", 0.2574, 0.3056, 0.4739], ["O", 0.4141, 0.0636, 0.6098], ["O", 0.9726, 0.0932, 0.911], ["Si", 0.0223, 0.8789, 0.5035], ["O", 0.2325, 0.3625, 0.8283], ["Si", 0.2718, 0.4826, 0.5776], ["Mg", 0.3733, 0.1953, 0.8122], ["O", 0.1481, 0.9766, 0.785], ["Mg", 0.3576, 0.5612, 0.504], ["O", 0.8193, 0.8463, 0.8024], ["O", 0.9383, 0.9439, 0.5367], ["O", 0.6876, 0.5214, 0.5543], ["Mg", 0.9832, 0.4855, 0.9355], ["N", 0.6316, 0.5915, 0.9767], ["O", 0.3879, 0.5673, 0.8791], ["O", 0.4815, 0.3427, 0.8094], ["Mg", 0.3709, 0.4657, 0.8311], ["O", 0.0988, 0.7901, 0.5999], ["O", 0.1181, 0.1102, 0.4439], ["N", 0.1199, 0.0563, 0.6203], ["O", 0.7429, 0.1821, 0.4815], ["N", 0.6002, 0.6352, 0.6183], ["Mg", 0.7769, 0.4944, 0.6086], ["O", 0.3232, 0.9661, 0.9432], ["O", 0.2348, 0.6727, 0.4725], ["O", 0.1502, 0.2388, 0.8893], ["Mg", 0.7021, 0.2897, 0.9393], ["Mg", 0.2351, 0.5962, 0.9167], ["O", 0.0374, 0.4524, 0.6837], ["O", 0.0215, 0.7326, 0.5074], ["Mg", 0.0052, 0.819, 0.9017], ["Si", 0.9947, 0.3326, 0.7104], ["O", 0.16, 0.9197, 0.5074], ["Mg", 0.7783, 0.9718, 0.762], ["Si", 0.5313, 0.8214, 0.9156], ["O", 0.9001, 0.9165, 0.7241], ["O", 0.8535, 0.508, 0.8925], ["Mg", 0.6145, 0.332, 0.8507], ["Mg", 0.6923, 0.796, 0.6279], ["O", 0.6516, 0.0372, 0.5459], ["Si", 0.0785, 0.182, 0.9297], ["O", 0.472, 0.1527, 0.8791]]}, "definitions": "The barrier for holes is the channel's valence edge less the insulator's, and that for electrons is the insulator's conduction edge less the channel's. By our own rule, the glass's valence edge passes over one filled level for every 20 anions, which in oxides usually puts it 0.2 to 0.7 eV under the highest, and with nitrogen can put it further. Its conduction edge passes over up to as many empty levels that are spread over fewer than ten atoms.", "notes_on_the_results": {"why_null": "Most of this design's stacks have no gap, so charge can cross their interfaces and pin the line-up. The mean barriers are left null, as are those of each stack with no gap."}, "run_times": ["r²SCAN and HSE06 on the channel's crystal in our DFT code (8 atoms): 40 s on 16 vCPUs (AMD EPYC).", "melt, quench and vibrations of the glass with PET-MAD, 6 runs (125 atoms): 2,626 to 3,524 s each on 4 vCPUs (AMD EPYC).", "r²SCAN relaxation of the glass in our DFT code, 6 runs (125 atoms): 134 to 455 s each on 16 vCPUs (AMD EPYC, Intel Xeon).", "levels of the glass in our DFT code, once with HSE06 and twice with dielectric-dependent PBE0, 6 runs (125 atoms): 234 to 472 s each on 16 vCPUs (AMD EPYC, Intel Xeon).", "melt and quench of the insulator on the channel with PET-MAD, 10 runs (250 atoms): 728 to 2,242 s each on 16 vCPUs (AMD EPYC, Intel Xeon).", "r²SCAN relaxation of the stack in our DFT code, 10 runs (250 atoms): 148 to 385 s each on 16 vCPUs (AMD EPYC, Intel Xeon)."]}